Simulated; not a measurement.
{"formula": "Sr2EuAsCl3", "space_group": "P4/mmm", "property": "effective masses", "method": {"name": "r²SCAN+rVV10 without spin–orbit coupling or phonons, as the bare bands' conductivity masses, averaged over each edge's carriers at 300 K", "program": "The DFT code and BoltzTraP2 26.3.1", "known_error": "We have no test on magnets or on bands as narrow as its holes', whose masses depend strongly on the functional, and whose real carriers often hop as small polarons."}, "notes": ["A carrier's mass is the harmonic mean over directions.", "The distance to the next band is the least at one k-point, among the states within 0.1 eV of the edge.", "Spin–orbit coupling on its heavy atoms can change the masses markedly.", "The moments are held in their order, which a real crystal may have lost at 300 K. Another order, even of nearly the same energy, can halve or double a heavy mass.", "r²SCAN+rVV10 puts europium's filled 4f states too high, so the holes here may be theirs where a real crystal's aren't.", "The remaining notes are on the crystal's structure and ground state.", "r²SCAN can make the volume of a compound of divalent Eu 5% too small.", "r²SCAN puts europium's filled 4f states too high, so the real gap may be much wider than r²SCAN's.", "r²SCAN+rVV10 can choose the wrong magnetic order, or give one to a crystal that really has none."], "caution": "Some of these results are doubtful; see the notes after them.", "values": {"electron_mass_mₑ": 0.44, "electron_masses_by_direction_mₑ": {"in the ab plane": 0.62, "along c": 0.28}, "electron_density_of_states_mass_mₑ": 0.89, "effective_density_of_conduction_states_at_300_K_per_cm3": 2.1e+19, "distance_to_the_next_conduction_band_of_its_spin_eV": 0.0, "hole_mass_mₑ": 16, "hole_masses_by_direction_mₑ": {"in the ab plane": 16, "along c": 16}, "hole_density_of_states_mass_mₑ": 6.4, "effective_density_of_valence_states_at_300_K_per_cm3": 4e+20, "distance_to_the_next_valence_band_of_its_spin_eV": 0.0}, "structure": {"cell": {"a": 6.029, "c": 5.993}, "sites": [["Sr", "2e", 0, 0.5, 0.5], ["Eu", "1a", 0, 0, 0], ["As", "1b", 0, 0, 0.5], ["Cl", "1d", 0.5, 0.5, 0.5], ["Cl", "2f", 0, 0.5, 0]], "relaxed_in": "r²SCAN+rVV10", "starting_structure": "a calculated one from the Open Quantum Materials Database"}, "ground_state": {"method": "r²SCAN+rVV10", "program": "dft", "energy_above_hull_meV_per_atom": 36, "magnetic_order": "antiferromagnetic"}, "notes_on_the_results": {"notes": ["Two bands of one spin meet at the conduction bottom, to within 5 meV.", "The gap of these bands, 0.46 eV, is well under HSE06's, 1.86, so a light band's mass is probably too light.", "The magnetic cell is twice as large as the crystal's primitive cell. That folds the bands, so the next band can be the same one, brought from another wavevector."]}, "run_times": {"this_property": ["r²SCAN+rVV10 single point with band energies, 6 runs (14 atoms, 100 k-points, spin-polarised): from 12 s (bands at 24 k-points) to 67 s (bands at 320 k-points) on 16 vCPUs, summing to 3.5 min.", "BoltzTraP2, band interpolation and Boltzmann transport (14 atoms, 22 bands, 387 irreducible k-points): 14 s on 4 vCPUs (Intel Xeon).", "Together these used 56 vCPU-minutes."]}}